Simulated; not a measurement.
{"formula": "HfPdPt2", "space_group": "P4/mmm", "property": "Bader charges", "method": {"name": "r²SCAN, with Bader's analysis of the density", "program": "our DFT code", "known_error": "In our tests on over 100 crystals, our DFT code's and VASP's mean charges of an element differed by 0.01 e in the median, and by about 0.3 e at most, in perchlorates, where our DFT code's match a calculation with all the electrons."}, "notes": ["A Bader charge is not an oxidation state: in a salt it's usually smaller, and in an alloy it also counts how the atoms share the space.", "Our own script averages the atoms' charges, and gives any maximum of the density on a bond between two like atoms of a non-metal or metalloid to those atoms.", "Electrons between the atoms, as in an electride, count as an atom's unless the density has a maximum there.", "The values leave out spin–orbit coupling."], "values": {"mean_charges_e": {"Hf": 1.97, "Pd": -0.36, "Pt": -0.8}, "mean_basin_volumes_Å3": {"Hf": 11.7, "Pd": 15.5, "Pt": 18.4}}, "structure": {"cell": {"a": 4.01, "c": 3.973}, "sites": [["Hf", "1a", 0, 0, 0], ["Pd", "1c", 0.5, 0.5, 0], ["Pt", "2e", 0, 0.5, 0.5]], "relaxed_in": "r²SCAN", "starting_structure": "a calculated one from the Open Quantum Materials Database"}, "ground_state": {"method": "r²SCAN", "program": "our DFT code", "energy_above_hull_meV_per_atom": 0, "magnetic_order": "none"}, "run_times": {"this_property": ["Our DFT code, r²SCAN single point with Bader charges (4 atoms, 3,168 k-points): 25 s on 4 vCPUs (AMD EPYC)."]}}